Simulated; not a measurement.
{"formula": "Rb3K2IO6", "space_group": "C2/m", "property": "orbital make-up of the electronic states", "method": {"name": "r²SCAN, with Löwdin's projections of the states", "program": "our DFT code", "known_error": "In our tests on 61 crystals, our DFT code and VASP agreed within 0.05 eV on a centre and 1 point on a share nine times in ten, but another choice of orbitals often changes a share by 10 to 60% of itself, and typically moves a centre by 0.1 eV, or by 0.3 for an early metal's d and 0.7 for a metal's p."}, "notes": ["Our DFT code projects the states on free atoms' orbitals, made orthogonal by Löwdin's method, and our own script averages over energy, so counts and shares are approximate.", "A shell's centre is the mean energy of the middle 80% of its filled states, over all its element's atoms, and its marks are the means around their 10% and 90% points. Its count includes its share of the bonds, so a formally empty shell has one too.", "What a shell has below the lowest energy that is counted, as in the 2s bands of N, O and F, is left out, so its count can be short.", "Energies are from the valence-band top, and states are counted down to −12 eV, or −17 for Rb 4p and K 3p. A shell may have gaps between its marks, so its centre is a mean and needn't be a level. Weight in a distant band can pull a mark far out, and the centre too.", "The shares of the highest filled and the lowest empty state are means over any states that are degenerate with them. Those within 0.3 eV can differ, since a flatter band nearby can outweigh that state.", "These states are calculated without spin–orbit coupling, which would split I 5p and Rb 4p.", "The remaining notes are on the crystal's structure and ground state.", "The gap in r²SCAN is typically 20 to 30% too narrow, by our tests."], "caution": "Some of these results are doubtful; see the notes after them.", "structure": {"cell": {"a": 6.507, "b": 11.102, "c": 6.475, "beta": 109.46}, "sites": [["Rb", "2a", 0, 0, 0], ["Rb", "4g", 0, 0.3252, 0], ["K", "4h", 0, 0.1653, 0.5], ["I", "2d", 0, 0.5, 0.5], ["O", "4i", 0.3229, 0, 0.6842], ["O", "8j", 0.1814, 0.378, 0.6794]], "relaxed_in": "r²SCAN", "starting_structure": "a calculated one from the Alexandria database"}, "values": {"filled_shells": {"Rb 4p": {"electrons_per_atom": 5.9, "centre_eV": -10.34, "lower_mark_eV": -10.9, "upper_mark_eV": -9.9}, "K 3p": {"electrons_per_atom": 6.0, "centre_eV": -12.11, "lower_mark_eV": -12.4, "upper_mark_eV": -11.9}, "I 5p": {"electrons_per_atom": 1.5, "centre_eV": -5.3, "lower_mark_eV": -5.4, "upper_mark_eV": -5.2}, "O 2p": {"electrons_per_atom": 5.1, "centre_eV": -1.54, "lower_mark_eV": -4.7, "upper_mark_eV": -0.1}}, "shares_within_0.3_eV_of_the_valence_band_top_percent": {"O 2p": 97, "the rest": 3}, "shares_within_0.3_eV_of_the_conduction_band_bottom_percent": {"O 2p": 26, "the rest": 74}, "shares_of_the_highest_filled_state_percent": {"O 2p": 98, "the rest": 2}, "shares_of_the_lowest_empty_state_percent": {"O 2p": 23, "the rest": 77}}, "ground_state": {"method": "r²SCAN", "program": "our DFT code", "energy_above_hull_meV_per_atom": 1, "magnetic_order": "none"}, "notes_on_the_results": {"notes": ["The highest energy at which Rb 4p holds most of the states is −9.78 eV, with no empty range between that and the next filled states. The highest energy at which K 3p holds most of the states is −11.83 eV, and the next band begins 0.75 eV above that.", "The rest of the states lies in shells that aren't named, such as most elements' outer s, or in no orbital, as between the atoms. At the conduction-band bottom it is so large that the named shells are a poor description. Most metals' empty p shells aren't projected on, so their neighbours' counts and shares take in part of that weight."]}, "run_times": {"this_property": ["Our DFT code, r²SCAN single point with density of states (12 atoms, 100 k-points, 1,089-point k-mesh for the density of states): 43 s on 16 vCPUs (Intel Xeon)."]}}